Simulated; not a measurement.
{"formula": "Na2Pd(NO3)4", "space_group": "P2_1/c", "property": "orbital make-up of the electronic states", "method": {"name": "r²SCAN, with Löwdin's projections of the states", "program": "our DFT code", "known_error": "In our tests on 61 crystals, our DFT code and VASP agreed within 0.05 eV on a centre and 1 point on a share nine times in ten, but another choice of orbitals often changes a share by 10 to 60% of itself, and typically moves a centre by 0.1 eV, or by 0.3 for an early metal's d and 0.7 for a metal's p."}, "notes": ["Our DFT code projects the states on free atoms' orbitals, made orthogonal by Löwdin's method, and our own script averages over energy, so counts and shares are approximate.", "A shell's centre is the mean energy of the middle 80% of its filled states, over all its element's atoms, and its marks are the means around their 10% and 90% points. Its count includes its share of the bonds, so a formally empty shell has one too.", "What a shell has below the lowest energy that is counted, as in the 2s bands of N, O and F, is left out, so its count can be short.", "Energies are from the valence-band top, and states are counted down to −12 eV. A shell may have gaps between its marks, so its centre is a mean and needn't be a level. Weight in a distant band can pull a mark far out, and the centre too.", "The shares of the highest filled and the lowest empty state are means over any states that are degenerate with them. Those within 0.3 eV can differ, since a flatter band nearby can outweigh that state.", "The rest of the states lies in shells that aren't named, such as most elements' outer s, or in no orbital, as between the atoms. Most metals' empty p shells aren't projected on, so their neighbours' counts and shares take in part of that weight.", "The remaining notes are on the crystal's structure and ground state.", "In our tests on compounds of Rh, Ir, Pd, Pt or Au with oxygen or a halogen, the gap in r²SCAN was typically 30 to 50% narrower than HSE06's, which may itself be too wide."], "structure": {"cell": {"a": 7.081, "b": 7.836, "c": 8.941, "beta": 92.61}, "sites": [["Na", "4e", 0.276, 0.0654, 0.3813], ["Pd", "2a", 0, 0, 0], ["N", "4e", 0.1444, 0.1029, 0.7206], ["N", "4e", 0.3141, 0.7182, 0.5682], ["O", "4e", 0.0519, 0.5221, 0.1779], ["O", "4e", 0.1484, 0.1462, 0.8619], ["O", "4e", 0.1755, 0.6977, 0.4693], ["O", "4e", 0.237, 0.1931, 0.6389], ["O", "4e", 0.3431, 0.6136, 0.6682], ["O", "4e", 0.4107, 0.6521, 0.0526]], "relaxed_in": "r²SCAN", "starting_structure": "a measured one from the Crystallography Open Database"}, "values": {"filled_shells": {"Pd 4d": {"electrons_per_atom": 8.6, "centre_eV": -1.65, "lower_mark_eV": -5.4, "upper_mark_eV": -0.2}, "N 2p": {"electrons_per_atom": 1.8, "centre_eV": -8.81, "lower_mark_eV": -9.2, "upper_mark_eV": -8.2}, "O 2p": {"electrons_per_atom": 4.5, "centre_eV": -4.33, "lower_mark_eV": -9.4, "upper_mark_eV": -1.6}}, "shares_within_0.3_eV_of_the_valence_band_top_percent": {"Pd 4d": 62, "O 2p": 31, "the rest": 7}, "shares_within_0.3_eV_of_the_conduction_band_bottom_percent": {"Pd 4d": 54, "O 2p": 37, "N 2p": 1, "the rest": 7}, "shares_of_the_highest_filled_state_percent": {"Pd 4d": 62, "O 2p": 32, "the rest": 7}, "shares_of_the_lowest_empty_state_percent": {"Pd 4d": 55, "O 2p": 36, "N 2p": 1, "the rest": 8}}, "ground_state": {"method": "r²SCAN", "program": "our DFT code", "energy_above_hull_meV_per_atom": 0, "magnetic_order": "none"}, "run_times": {"this_property": ["Our DFT code, r²SCAN single point with density of states (38 atoms, 48 k-points, 392-point k-mesh for the density of states): 97 s on 16 vCPUs (AMD EPYC)."]}}